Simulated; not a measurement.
{"formula": "Zn4(P2S6)3", "space_group": "C2/m", "property": "point defect", "of": {"defect": "interstitial H"}, "method": {"name": "r²SCAN+rVV10 supercell at one k-point, searched from several starting structures in PBEsol, corrected for its size, and set against HSE06's band edges", "program": "VASP 6.6.1, with our DFT code for the band edges and the permittivity, and pydefect 0.10.1 for the correction", "known_error": "This sort of defect wasn't checked systematically, but donors' levels deeper than 0.1 eV were 0.4 eV from measured ones on average, and anion vacancies' 0.6 eV; formation energies were 0.5 eV off for Schottky and Frenkel pairs, nearly all in halides, and a like calculation of neutral oxygen vacancies was 0.8 eV off."}, "notes": ["Charges from +1 to −1 were calculated, in a supercell of 56 atoms whose images lie 10.6 Å apart. There, at one mean-value k-point, away from Γ, VASP relaxed 13 defect structures with PBEsol, and then, with r²SCAN+rVV10, the best at each charge that the defect held. A relaxation stops, often at its first step in the second functional, once it is predicted to gain under 4 meV more in the first or 8 meV in the second, and that gain is counted. One that runs out of steps may have up to 50 meV left. The size correction (after Kumagai and Oba) uses a static permittivity of 4.8 to 7.5 by axis.", "Only its likeliest places were calculated, so a lower one may have been missed. Only the nearest neighbours are listed, so longer bonds may be left out. HSE06 often makes so wide a gap too narrow, by a few tenths of an eV or, in the widest, by over 2 eV, so levels may lie further from one edge or both than is given, and one just inside the true gap may be missed. The edges' error also passes into the formation energies of charged states, and of those with a shallow or localised carrier.", "The remaining notes are on the crystal's structure and ground state.", "The gap in r²SCAN+rVV10 is typically 20 to 30% too narrow, by our tests."], "values": {"host_band_gap_eV": 2.77, "stable_charges": [1, -1], "transition_levels": [{"charges": "+1/-1", "above_valence_band_eV": 1.6, "below_conduction_band_eV": 1.17}], "formation_energy_with_fermi_level_at_valence_band_top_eV": {"+1": -0.06, "0": 1.7, "-1": 3.15}, "formation_energy_with_fermi_level_in_mid_gap_eV": 1.33, "growth_for_these_energies": {"favours_the_defect": "most", "chemical_potentials_from_elements_at_0_K_eV": {"H": -0.71}, "in_equilibrium_with": ["H₂ gas at 1000 K and 1 bar"]}, "capture_of_a_carrier": {"charge_before": -1, "captures": "hole", "zero_phonon_line_eV": 1.45, "relaxation_energy_eV": 0.59, "mean_phonon_energy_meV": null, "huang_rhys_factor": null, "classical_barrier_to_nonradiative_capture_eV": null, "emission_peak_if_radiative_eV": 0.86, "emission_width_at_300_K_eV": 0.47}}, "structure": {"cell": {"a": 18.169, "b": 10.608, "c": 6.531, "beta": 95.74}, "sites": [["Zn", "8j", 0.1255, 0.1738, 0.1751], ["P", "4i", 0.0241, 0, 0.8495], ["P", "4i", 0.2805, 0, 0.1228], ["P", "4i", 0.3751, 0, 0.7923], ["S", "4i", 0.0733, 0, 0.3441], ["S", "4i", 0.2583, 0, 0.7954], ["S", "4i", 0.3966, 0, 0.119], ["S", "8j", 0.0804, 0.1621, 0.829], ["S", "8j", 0.0842, 0.3498, 0.3419], ["S", "8j", 0.2474, 0.3383, 0.7469]], "relaxed_in": "r²SCAN+rVV10", "starting_structure": "a measured one from the Crystallography Open Database"}, "ground_state": {"method": "r²SCAN+rVV10", "program": "our DFT code", "energy_above_hull_meV_per_atom": 0, "magnetic_order": "none"}, "notes_on_the_results": {"notes": ["Aligned by the mean electrostatic potential, HSE06's valence-band top lies 0.43 eV below r²SCAN+rVV10's, and its conduction-band bottom 0.37 eV above r²SCAN+rVV10's, whose gap is 1.97 eV with the supercell's settings. Unless it is said below, a deep level stays put while those edges move, so its depth changes by that edge's shift.", "The level (+1/−1) takes more than one electron at once (negative U), and there the charge 0 lies 0.15 eV higher.", "At a charge of +1, it has 1 S at 1.35 Å. At a charge of −1, it has 1 S at 1.40 Å, and one S atom has moved 0.7 Å towards it.", "At a charge of −1 the defect can capture a hole from the valence-band top, which frees 1.45 eV. The atoms then rearrange, by 8.5 amu^½ Å in mass-weighted distance, and give 0.59 eV to phonons, so the emission peaks at 0.86 eV. Of that relaxation, 0.06 eV is the correction for the cell's size, mostly for the ions' polarisation beyond it. The motion and its forces are only those within the cell. An atom moves by 1.5 Å or more, so that distance is too long if a like site lies nearer. By the forces that set off that motion, the phonons' mean energy is 50 meV, and so the Huang–Rhys factor is 12. That makes the band 0.41 eV wide at half its height in the cold, and 0.47 eV at 300 K. The two states' parabolas cross 0.32 eV up, which is the classical barrier to capture without light. Any error in HSE06's gap passes into these energies. This capture is at the level (0/−1), 1.45 eV above the valence-band top and 1.32 eV below the conduction-band bottom. That isn't among the levels above, since the state at a charge of 0 misses being stable by 0.15 eV where it comes nearest. In that state, with one unpaired electron and 78% of the atoms' spin on two S and one P, it has 1 S at 1.35 Å. One pair of parabolas doesn't describe so long a move, so the phonons' energy, the Huang–Rhys factor and the barrier can't be trusted. In our tests in GaN, this method's emission peaks were 0.15 to 0.9 eV too low.", "H is bonded at −1 as it is at +1, so it isn't a hydride there, and the two electrons are on the host.", "H₂ is taken as no richer than at 1000 K and 1 bar, and all else is at 0 K. Steam and hydrogen's other gaseous compounds are counted only as solids at 0 K, so in a crystal that hydrogen reduces easily the true formation energy is higher. With the Fermi level less than 0.06 eV above the valence-band top its energy is below zero, so it would form until it had pushed the Fermi level back."]}, "run_times": {"this_property": ["Our DFT code, r²SCAN single point (28 atoms, 24 k-points): 19 s on 4 vCPUs (AMD EPYC).", "Our DFT code, r²SCAN single point (28 atoms, 64 k-points): 10 s on 16 vCPUs (AMD EPYC).", "Our DFT code, r²SCAN single point with band energies, 4 runs (28 atoms): from 8 s (24 k-points, bands at 11 k-points) to 14 s (24 k-points, bands at 47 k-points) on 16 vCPUs (AMD EPYC), summing to 44 s.", "Our DFT code, HSE06 single point with band energies (28 atoms, 30 k-points, bands at 2 k-points): 5.5 min on 32 vCPUs (AMD EPYC).", "Our DFT code, r²SCAN DFPT Γ-point phonons, permittivity and Born charges with their ground state (28 atoms, 30 k-points, further k-points of its own for the field's response): 2.6 min on 16 vCPUs (AMD EPYC).", "pydefect, finite-size charge corrections, 14 runs: 2 to 3 s each on 4 vCPUs (Intel Xeon), summing to 36 s.", "Its runs, timed or not, include those on the perfect crystal, and any on an element, but not those behind its hull of competing phases."]}}